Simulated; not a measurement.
{"film": "organosilicate glass (SiCOH) with one methyl group to each Si", "guest": "Rh", "method": "Plane-wave PAW DFT in our DFT code, at Γ, in fixed periodic cells with one added atom of the guest. Many starts were proposed by a learned potential, and r²SCAN found every structure here, with a cutoff of 330 eV, coarse grids and a held total spin. Energies are single points at those structures, with a free spin and the program's search for lower electronic states, in r²SCAN, r²SCAN+rVV10 and PBEsol at 570 eV, and in HSE06 and DD-PBE0 at 510 eV. (The cutoffs are smooth, and the program's warnings quote their upper ends, 10% higher.) Another method may prefer another site, spin or path than r²SCAN's. DD-PBE0 is PBE0 with 1/ε∞ of exact exchange, here 0.47. A full shell with a wide gap was tested for a magnetic state only in r²SCAN. There is no spin–orbit coupling, and no thermal or zero-point term. A cell's highest filled and lowest empty Kohn–Sham levels are given where they lie at the guest, shifted for its images, which can put them outside the gap.", "cells": "The film is modelled by 5 periodic cells, with no surface, which were chosen from 12 for a low energy and a wide gap. Each was built from chosen groups, with no dangling bond, by Wooten, Winer and Weaire's bond switching on our own rough springs, at a chosen 1.3 g/cm³, so its chemistry is assumed, and a deposited film has more defects. The learned potential PET-MAD-S 1.6 then relaxed each, with or without a brief anneal, and kept whichever of 70 or more local disturbances lowered it, and r²SCAN+rVV10 relaxed it to zero stress. This record uses 3 of them.", "check_against_measurements": "We found no measured energy of solution or charge level to check these against. Ten ions' bonds in silica, two silicate glasses and As₂Se₃ were a mean of 3.7% from those in X-ray absorption, and mostly too long, which missed our mark of 3%. The measured ions have compensating charges nearby, which these lack, and six are in a glass of another composition.", "known_errors": "Cells scatter by a median 0.14 eV, and in 10 trials another seed's first search moved the stablest energy by a mean of 0.15 eV (each about 6% of a typical one), and at worst by 0.65 eV. In cells four times as large, 9 energies at charge +1 moved by a mean of 0.02 eV (about 1%), 16 at +2 by 0.10 eV (2%), and 10 at higher charges by 0.25 eV (5%), and at worst by 0.53 eV. About a tenth of charged sites have a potential that is centred away from the guest, and can be further off. VASP's r²SCAN, at the same structures, differed from 21 energies of solution by a mean of 0.04 eV (1.5%). A search twice as hard found a site over 0.1 eV lower for 16 of 81 charges, and ended that much higher for 3. Real films have rarer and deeper sites, and other defects, than a few small cells do, and their density may differ.", "film_alone": {"atoms_in_a_cell": {"Si": 22, "C": 22, "O": 33, "H": 66}, "density_g_per_cm3": 1.5, "r²SCAN_permittivity_at_Γ_as_a_median_of_three_cells": {"static": 3.07, "optical": 2.14}, "gap_at_Γ_eV": {"r²SCAN": 6.06, "r²SCAN+rVV10": 5.91, "PBEsol": 5.47, "HSE06": 6.88, "DD-PBE0": 9.55}}, "definitions": "An energy of solution is that of moving one atom from its own crystal (fcc Rh, relaxed in each semilocal method on a dense mesh), or from the vacuum, to the lowest site found in a cell. Any electrons go to or from the middle of that method's gap. A real contact sets another Fermi level, and each eV higher adds the charge × 1 eV, so a negative energy needn't mean that the metal dissolves. A charge is the whole cell's, and needn't be the guest's oxidation state. Its images are corrected by Kumagai and Oba's scheme. Charges from −1 to +2 were tried. A learned potential relaxed over 100 starts in a cell, in its voids and its bonds, and at each charge r²SCAN relaxed the lowest few and some others. The guest replaces no atom, so a slow reaction with the film could end lower. A charge has values only if r²SCAN leaves no loose electron, hole or spin in the film in at least half of the cells, though the film's own bonds may take up or give a pair of electrons. A level under 0 or over the gap lies in a band. Two of the film's atoms count as bonded up to 0.33 Å over their covalent radii's sum, unless both are Si, Ge, B or P and they share two or more N, O or C neighbours. A bond is listed as broken or made only if their distance also changes by over 0.5 Å, and a metal's contacts with metals, Si or Ge aren't listed.", "stablest_charge_at_mid-gap": {"r²SCAN": "0", "r²SCAN+rVV10": "0", "PBEsol": "0", "HSE06": "0", "DD-PBE0": "+1"}, "its_mean_energy_of_solution_eV": {"from_its_crystal": {"r²SCAN": 3.23, "r²SCAN+rVV10": 3.3, "PBEsol": 3.68}, "from_the_free_atom": {"r²SCAN": -2.18, "r²SCAN+rVV10": -2.49, "PBEsol": -2.99, "HSE06": -1.55, "DD-PBE0": -1.14}}, "references'_moments_μB": {"the_free_atom": 3.0}, "mean_charge_levels_over_the_valence_edge_eV": {"r²SCAN": {"+2/+1": 0.2, "+1/0": 2.25, "0/−1": 4.3}, "r²SCAN+rVV10": {"+2/+1": 0.22, "+1/0": 2.28, "0/−1": 4.27}, "PBEsol": {"+2/+1": 0.25, "+1/0": 1.75, "0/−1": 3.45}, "HSE06": {"+2/+1": 0.92, "+1/0": 2.94, "0/−1": 5.07}, "DD-PBE0": {"+2/+1": 2.48, "+1/0": 4.91, "0/−1": 7.07}}, "methods_agree_on": {"the_stablest_charge": false, "the_sign_from_its_crystal": true, "the_sign_from_the_free_atom": true}, "by_charge": {"−1": {"mean_from_its_crystal_eV": {"r²SCAN+rVV10": 4.62, "PBEsol": 4.4}, "mean_from_the_free_atom_eV": {"r²SCAN+rVV10": -1.17, "PBEsol": -2.28, "HSE06": 0.08, "DD-PBE0": 1.29}}, "0": {"mean_from_its_crystal_eV": {"r²SCAN": 3.23, "r²SCAN+rVV10": 3.3, "PBEsol": 3.68}, "mean_from_the_free_atom_eV": {"r²SCAN": -2.18, "r²SCAN+rVV10": -2.49, "PBEsol": -2.99, "HSE06": -1.55, "DD-PBE0": -1.0}, "r²SCAN_lowest_sites": {"cell 1": {"film's_bonds_changed": {"broken": {"Si–C": 1}}, "neighbours_Å": "C 2.02, Si 2.21, O 2.37, O 2.55", "guest's_Bader_charge_e": -0.25, "cell's_moment_μB": 1.0, "guest's_Hirshfeld_moment_μB": 0.89, "highest_filled_level": {"over_the_film's_valence_edge_eV": 2.32, "share_on_the_guest": 0.85}, "lowest_empty_level": {"over_the_film's_valence_edge_eV": 3.8, "share_on_the_guest": 0.79}, "atoms_within_3.6_Å_of_the_guest_xyz": "C -0.13 -0.90 -1.80; Si -1.61 -1.27 0.84; O 0.27 1.29 1.96; H 0.68 -0.45 -2.40; O 0.42 2.50 -0.26; H -1.08 -0.72 -2.31; H 0.02 -1.98 -1.78; Si 0.03 2.78 1.31; O -0.89 -2.25 1.96; O -2.70 -0.39 1.69; H 2.79 -0.40 1.59; O -2.47 -2.28 -0.11; Si 1.22 0.63 3.15; H -0.37 1.79 -3.06"}, "cell 2": {"film's_bonds_changed": {"broken": {"Si–C": 1}}, "neighbours_Å": "C 2.04, Si 2.21, H 2.25, O 2.41", "guest's_Bader_charge_e": -0.24, "cell's_moment_μB": 1.0, "guest's_Hirshfeld_moment_μB": 0.87, "highest_filled_level": {"over_the_film's_valence_edge_eV": 2.29, "share_on_the_guest": 0.85}, "lowest_empty_level": {"over_the_film's_valence_edge_eV": 4.07, "share_on_the_guest": 0.77}, "atoms_within_3.6_Å_of_the_guest_xyz": "C -0.31 1.32 1.52; Si -0.52 -1.52 1.53; H 0.53 1.30 -1.75; O 0.67 -1.41 -1.84; H 0.67 1.59 1.91; H -0.77 2.22 1.08; H -0.95 1.02 2.35; O -2.68 -0.17 -0.50; H -0.66 2.54 -1.26; C 0.27 2.37 -1.81; O 2.65 0.16 -1.52; O -2.17 -1.41 1.78; Si 2.32 -1.40 -1.75; O -0.24 -3.08 1.02; H 2.56 -2.07 0.57; Si -0.63 -2.14 -2.51; O 0.18 -1.50 2.99; O -1.71 -0.99 -2.83; Si -3.30 -0.55 0.98"}, "cell 3": {"film's_bonds_changed": {"broken": {"Si–C": 1}}, "neighbours_Å": "C 2.03, Si 2.22, O 2.46", "guest's_Bader_charge_e": -0.23, "cell's_moment_μB": 1.0, "guest's_Hirshfeld_moment_μB": 0.89, "highest_filled_level": {"over_the_film's_valence_edge_eV": 2.23, "share_on_the_guest": 0.88}, "lowest_empty_level": {"over_the_film's_valence_edge_eV": 3.98, "share_on_the_guest": 0.79}, "atoms_within_3.6_Å_of_the_guest_xyz": "C 0.55 -1.08 1.62; Si -0.99 -1.88 -0.65; O 1.04 2.21 0.32; H 1.51 -0.65 1.94; H -0.20 -0.93 2.41; H 0.68 -2.16 1.50; O 2.26 -1.32 -1.10; O -1.13 2.49 -1.01; Si -0.37 3.04 0.31; O 0.14 -2.92 -1.27; O -1.20 2.54 1.61; O -2.10 -1.66 -1.88; O -1.85 -2.76 0.47; O 3.25 0.96 -0.24; H -2.87 -0.20 1.87; Si 2.63 2.11 0.72"}}}, "+1": {"mean_from_its_crystal_eV": {"r²SCAN": 4.0, "r²SCAN+rVV10": 3.97, "PBEsol": 4.67}, "mean_from_the_free_atom_eV": {"r²SCAN": -1.4, "r²SCAN+rVV10": -1.81, "PBEsol": -2.0, "HSE06": -1.05, "DD-PBE0": -1.14}, "r²SCAN_lowest_sites": {"cell 1": {"charge_correction_in_that_eV": 0.51, "film's_bonds_changed": "none", "neighbours_Å": "O 2.33, O 2.34, O 2.38, O 2.42, O 2.58", "guest's_Bader_charge_e": 0.71, "cell's_moment_μB": 2.0, "guest's_Hirshfeld_moment_μB": 1.77, "highest_filled_level": {"over_the_film's_valence_edge_eV": 1.03, "share_on_the_guest": 0.88}, "lowest_empty_level": {"over_the_film's_valence_edge_eV": 3.16, "share_on_the_guest": 0.85}, "atoms_within_3.6_Å_of_the_guest_xyz": "O -1.66 0.16 1.63; O 1.95 0.29 -1.26; O -0.99 -1.16 -1.82; O 0.78 0.74 2.16; O 0.03 1.95 -1.69; O 0.13 -2.85 0.83; O 2.45 -1.75 0.31; Si -0.70 0.68 2.88; Si 3.05 -0.34 -0.20; Si 1.64 1.76 -1.95; Si -2.54 -0.59 -1.70; O -2.44 1.02 -1.78; O -3.13 -0.99 -0.24; Si -2.85 -0.95 1.36; Si 1.47 -3.00 -0.11; O 3.16 0.67 1.07; O 1.04 -2.83 -1.66; Si -0.08 -2.25 -2.68; Si -1.50 2.26 -2.22; Si 2.39 0.95 2.48"}, "cell 2": {"charge_correction_in_that_eV": 0.5, "film's_bonds_changed": "none", "neighbours_Å": "H 1.93, O 2.36, O 2.38, O 2.41", "guest's_Bader_charge_e": 0.7, "cell's_moment_μB": 2.0, "guest's_Hirshfeld_moment_μB": 1.77, "highest_filled_level": {"over_the_film's_valence_edge_eV": 0.5, "share_on_the_guest": 0.84}, "lowest_empty_level": {"over_the_film's_valence_edge_eV": 2.57, "share_on_the_guest": 0.79}, "atoms_within_3.6_Å_of_the_guest_xyz": "H -1.41 1.09 0.75; O 0.46 1.99 -1.19; O -1.32 -1.04 -1.68; O 2.10 -1.14 -0.26; H -0.69 0.50 2.37; C -1.58 0.87 1.84; O 2.36 1.33 0.45; H -2.37 0.13 1.92; H 1.53 -0.19 -2.70; Si 3.06 -0.15 0.68; Si -0.20 -1.96 -2.50; Si 2.05 2.30 -0.83; O 0.51 -2.87 -1.34; Si -2.44 0.07 -2.23; H 1.83 -0.69 2.77; O -1.55 1.32 -2.78; Si 1.99 -2.75 -0.66; Si -0.59 2.56 -2.36; H -3.28 1.36 -0.27"}, "cell 3": {"charge_correction_in_that_eV": 0.46, "film's_bonds_changed": {"broken": {"Si–C": 1}}, "neighbours_Å": "C 2.01, O 2.12, O 2.17, Si 2.26, O 2.62", "guest's_Bader_charge_e": 0.11, "cell's_moment_μB": 0, "highest_filled_level": {"over_the_film's_valence_edge_eV": 0.03, "share_on_the_guest": 0.8}, "lowest_empty_level": {"over_the_film's_valence_edge_eV": 2.81, "share_on_the_guest": 0.56}, "atoms_within_3.6_Å_of_the_guest_xyz": "C 0.52 -1.05 1.64; O 1.56 -1.01 -1.02; O -1.20 1.49 1.03; Si -1.36 -1.73 -0.49; H 1.34 -0.49 2.07; H -0.31 -1.11 2.34; H 0.85 -2.06 1.38; O -0.99 1.94 -1.46; Si -0.77 2.74 -0.05; O 2.61 1.27 -0.44; O -0.29 -2.83 -1.08; O 0.80 3.00 0.23; Si 3.05 -0.25 -0.75; Si 1.18 -2.52 -1.70; O -2.46 -1.41 -1.67; O -2.17 -2.39 0.76; Si 2.30 2.48 0.61; Si -1.42 1.74 2.69; O 2.30 1.81 2.08"}}}, "+2": {"mean_from_its_crystal_eV": {"r²SCAN": 6.83, "r²SCAN+rVV10": 6.71, "PBEsol": 7.15}, "mean_from_the_free_atom_eV": {"r²SCAN": 1.43, "r²SCAN+rVV10": 0.92, "PBEsol": 0.48, "HSE06": 1.47, "DD-PBE0": 1.15}, "r²SCAN_lowest_sites": {"cell 1": {"charge_correction_in_that_eV": 2.05, "film's_bonds_changed": "none", "neighbours_Å": "O 2.09, O 2.10, O 2.13, O 2.15, O 2.64", "guest's_Bader_charge_e": 1.12, "cell's_moment_μB": 1.0, "guest's_Hirshfeld_moment_μB": 0.89, "lowest_empty_level": {"over_the_film's_valence_edge_eV": 0.08, "share_on_the_guest": 0.82}, "atoms_within_3.6_Å_of_the_guest_xyz": "O 1.71 0.24 -1.17; O -1.55 0.07 1.40; O 0.78 0.77 1.83; O -0.96 -1.02 -1.64; O -0.03 1.99 -1.74; Si -0.65 0.65 2.71; O 2.33 -1.78 0.34; Si 2.98 -0.43 -0.28; O 0.05 -2.91 0.89; Si 1.57 1.76 -1.95; Si -2.58 -0.51 -1.68; O -2.48 1.10 -1.66; Si -2.89 -0.97 1.31; Si 1.38 -3.07 -0.05; Si -0.15 -2.20 -2.59; O -3.24 -1.00 -0.27; O 0.93 -2.87 -1.60; O 3.24 0.61 0.95; Si 2.41 0.94 2.31; Si -1.58 2.32 -2.24"}, "cell 2": {"charge_correction_in_that_eV": 2.05, "film's_bonds_changed": "none", "neighbours_Å": "H 1.80, O 2.06, O 2.07, O 2.10", "guest's_Bader_charge_e": 1.07, "cell's_moment_μB": 1.0, "guest's_Hirshfeld_moment_μB": 0.91, "lowest_empty_level": {"over_the_film's_valence_edge_eV": -0.69, "share_on_the_guest": 0.82}, "atoms_within_3.6_Å_of_the_guest_xyz": "H -1.50 0.10 0.98; O -0.56 1.31 -1.49; O 1.87 -0.54 -0.69; O 0.74 -1.46 1.31; C -1.71 1.24 0.90; H -1.08 1.82 1.58; Si 1.89 -1.99 0.19; Si -1.92 2.00 -0.78; O -1.97 -1.38 -1.75; H 1.67 2.18 1.16; H 2.58 0.69 1.57; H -2.68 1.08 1.38; Si 0.11 1.07 -3.04; Si 2.81 0.33 -1.84; O 1.70 1.08 -2.76; C 2.32 1.70 1.91; Si 0.13 -2.02 2.82; O -0.30 -0.43 -3.48"}, "cell 3": {"charge_correction_in_that_eV": 2.05, "film's_bonds_changed": "none", "neighbours_Å": "O 2.04, O 2.05, O 2.11, O 2.12", "guest's_Bader_charge_e": 1.11, "cell's_moment_μB": 1.0, "guest's_Hirshfeld_moment_μB": 0.94, "lowest_empty_level": {"over_the_film's_valence_edge_eV": -0.81, "share_on_the_guest": 0.85}, "atoms_within_3.6_Å_of_the_guest_xyz": "O 1.71 0.30 1.06; O 0.59 -1.37 -1.41; O -1.55 -0.21 -1.42; O -0.45 1.24 1.65; Si -0.92 -1.60 -2.13; Si 1.14 1.42 2.18; H -1.79 2.49 -0.13; Si 3.08 0.27 0.04; O -2.76 0.17 1.48; H 2.12 1.21 -2.03; Si 2.05 -2.27 -1.29; Si -1.94 1.12 2.50; O 3.06 -1.24 -0.56; Si -2.87 0.84 -1.64; C 2.83 1.54 -1.27; H -1.59 -2.30 2.20; C -2.30 2.50 -1.09"}}}}, "doubts": ["Some of these results are doubtful; see the notes after them."], "notes_on_the_results": {"doubts": ["At charge +1, the cells' sites rank quite differently in PBEsol and DD-PBE0 than in r²SCAN, so the mean there is probably too high, and its levels unsure."]}, "run_times": ["the guest's starting places, by geometry alone, 3 runs: 18 to 20 s each on 4 vCPUs (AMD EPYC).", "relaxations with a learned potential, and not DFT, 24 runs (144 atoms): 7 to 39 s each on one shared H100.", "relaxations at each charge, in r²SCAN at the searches' cutoff, in our DFT code, 3 runs (144 atoms): 2,998 to 8,429 s each on 16 vCPUs (AMD EPYC, AMD EPYC 9755, Intel Xeon).", "single points in r²SCAN, then r²SCAN+rVV10, then PBEsol, with the search for lower states, in our DFT code, 15 runs (143 to 144 atoms): 48 to 520 s each on 8 vCPUs (AMD EPYC, Intel Xeon).", "single points in HSE06, then DD-PBE0, with the search for lower states, in our DFT code, 3 runs (143 atoms): 13 to 17 s each on one H200.", "single points in HSE06, then DD-PBE0, with the search for lower states, in our DFT code, 12 runs (144 atoms): 29 to 44 s each on one H100.", "relaxations of the film with the guest taken out, in r²SCAN at the searches' cutoff, in our DFT code, 3 runs (143 atoms): 962 to 1,188 s each on 4 vCPUs (Intel Xeon).", "single points in r²SCAN, with the search for lower states, in our DFT code (143 atoms): 108 s on 8 vCPUs (AMD EPYC).", "the free atom in r²SCAN, in our DFT code (1 atoms): 34 s on 8 vCPUs (AMD EPYC).", "the free atom in r²SCAN+rVV10, in our DFT code (1 atoms): 91 s on 8 vCPUs (Intel Xeon).", "the free atom in PBEsol, in our DFT code (1 atoms): 21 s on 8 vCPUs (AMD EPYC).", "the free atom in HSE06, in our DFT code (1 atoms): 59 s on 8 vCPUs (Intel Xeon).", "the free atom in DD-PBE0, in our DFT code (1 atoms): 75 s on 8 vCPUs (AMD EPYC).", "the guest's own crystal, relaxed in r²SCAN, in our DFT code (1 atoms): 12 s on 8 vCPUs (AMD EPYC).", "the guest's own crystal, relaxed in r²SCAN+rVV10, in our DFT code (1 atoms): 25 s on 8 vCPUs (Intel Xeon).", "the guest's own crystal, relaxed in PBEsol, in our DFT code (1 atoms): 13 s on 8 vCPUs (AMD EPYC)."]}